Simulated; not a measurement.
{"formula": "Rh2PtIn", "space_group": "I4/mmm", "property": "plasma frequency and Fermi velocity", "method": {"name": "r²SCAN", "program": "The DFT code and BoltzTraP2 26.3.1", "known_error": "In our tests on 28 metals, its plasma frequencies missed the measured ones by 13% in the median and were mostly too high, most of all in the magnets Fe and FeSn, at 1.7 and 2.6 times the measured."}, "notes": ["BoltzTraP2 interpolated the bands from 1939 irreducible k-points. The sums over the Fermi surface are at 300 K, without spin–orbit coupling. The plasma frequency is Drude's, unscreened. All electrons are taken to have one mean free path λ, which isn't calculated. Correlations that make electrons heavier are left out.", "These are the figures of the magnetic order that is given, and can change much with that order.", "The remaining notes are on the crystal's structure and ground state.", "The magnetic orders were compared without spin–orbit coupling, which is strong on Rh, and can change which is lowest."], "caution": "The crystal's structure or ground state is in some doubt; see the notes after the results.", "values": {"plasma_frequency_eV": 3.76, "rms_fermi_velocity_1e5_m_per_s": 3.04, "resistivity_times_mean_free_path_1e-16_ohm_m2": 13.1, "lowest_plasma_frequency_eV": 3.67, "highest_plasma_frequency_eV": 3.81, "resistivity_times_mean_free_path_along_best_axis_1e-16_ohm_m2": 12.0, "resistivity_times_mean_free_path_along_worst_axis_1e-16_ohm_m2": 16.2, "spin_polarisation_of_current_percent": 42}, "structure": {"cell": {"a": 4.039, "c": 7.6}, "sites": [["Rh", "4d", 0, 0.5, 0.25], ["Pt", "2a", 0, 0, 0], ["In", "2b", 0, 0, 0.5]], "relaxed_in": "r²SCAN", "starting_structure": "a calculated one from the Alexandria database"}, "ground_state": {"method": "r²SCAN", "program": "dft", "energy_above_hull_meV_per_atom": 71, "magnetic_order": "ferromagnetic"}, "notes_on_the_results": {"notes": ["The plasma frequency is 3.81 eV in the ab plane and 3.67 along c, with a root mean square of 3.76.", "The resistivity times λ is 12.0 × 10⁻¹⁶ Ω m² in the ab plane and 16.2 along c, with a harmonic mean of 13.1.", "The mean plasma frequency is 3.17 eV for the majority spin and 2.02 eV for the minority spin, which add in squares. In these sums the two spins have 0.61 and 0.30 states per eV and atom, with root-mean-square velocities of 3.13 and 2.85 × 10⁵ m/s. With one relaxation time, the current's spin polarisation is 42%, in favour of the majority spin.", "The remaining notes are on the crystal's structure and ground state.", "DFT often gives a metal weak moments that the real one lacks, so this one's may not be real.", "Spin–orbit coupling takes the ground state's density of states at the Fermi level from 0.96 to 1.21 per eV per atom. So large a change may come from a sharp peak, and is then unreliable.", "Spin–orbit coupling takes the ground state's largest spin moment from 0.33 to 0.20 μB."]}, "run_times": {"this_property": ["r²SCAN single point with band energies, 8 runs (4 atoms, 3,456 k-points, spin-polarised): from 17 s (bands at 114 k-points) to 41 s (bands at 969 k-points) on 16 vCPUs (Intel Xeon), summing to 3.0 min.", "BoltzTraP2, band interpolation and Boltzmann transport, 4 runs (4 atoms, 12 bands): from 19 s (725 irreducible k-points) to 53 s (1,939 irreducible k-points) on 4 vCPUs (AMD EPYC), summing to 1.9 min.", "Together these used 56 vCPU-minutes."]}}